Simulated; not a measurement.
{"formula": "Ga2S3", "space_group": "Cc", "property": "Pockels effect", "method": {"name": "r²SCAN perturbation theory for χ⁽²⁾, the Raman tensors, the Born charges and the vibrations at Γ, in a clamped cell at 0 K and at low optical frequency", "program": "The DFT code, with our own scripts for combining those by Veithen, Gonze and Ghosez's formula", "known_error": "In our tests on ten bulk crystals with gaps over 1.5 eV in r²SCAN, a main entry was typically 16% from the measured one and 0.6 to 1.3 times it, but three or four times off against films of AlN and GaN, and other entries were rougher."}, "notes": ["r is in Voigt's notation, with x along a, y along b and z normal to both. Symmetry gives the entries that aren't listed, and all change sign in the inverted crystal.", "Each largest value is over all polarisations of the light and directions of the field. The field's sense, which isn't given, is the one that makes r positive, and its parts' signs follow that.", "A field E changes the refractive index n by −n³rE/2.", "The electrons' and the ions' parts are given for the six largest entries only.", "The remaining notes are on the crystal's structure and ground state.", "A crystal with this formula and space group has been made, but this one began from another, predicted structure, and needn't have the same arrangement of atoms.", "The gap in r²SCAN is typically 20 to 30% too narrow, by our tests."], "structure": {"cell": {"a": 6.416, "b": 11.271, "c": 6.377, "beta": 108.69}, "sites": [["Ga", "4a", 0, 0.0841, 0], ["Ga", "4a", 0.0325, 0.2531, 0.5038], ["S", "4a", 0.1381, 0.413, 0.3655], ["S", "4a", 0.1489, 0.251, 0.8872], ["S", "4a", 0.1527, 0.0795, 0.3826]], "relaxed_in": "r²SCAN", "starting_structure": "a calculated one from the Materials Project"}, "values": {"largest_r_pm_per_V": 5.06, "largest_n3r_pm_per_V": 67.7, "largest_n3r_over_the_permittivity_along_the_field_pm_per_V": 6.8, "of_the_largest_r": {"light_polarised": "at θ = 3° from z and φ = 0° from x", "field": "at θ = 6° from z and φ = 180° from x", "electrons_part_pm_per_V": 3.44, "ions_part_pm_per_V": 1.62, "clamped_permittivity_along_the_field": 10.1, "vibrations_that_give_most": [{"frequency_cm-1": 122, "part_pm_per_V": 1.25, "kinetic_energy": "69% on S and 31% on Ga"}, {"frequency_cm-1": 308, "part_pm_per_V": -0.69, "kinetic_energy": "75% on S and 25% on Ga"}, {"frequency_cm-1": 230, "part_pm_per_V": 0.52, "kinetic_energy": "87% on S and 13% on Ga"}]}, "of_the_largest_n3r_over_the_permittivity": {"light_polarised": "along z", "field": "at θ = 6° from z and φ = 0° from x", "refractive_index": 2.376, "r_pm_per_V": 4.97, "electrons_part_pm_per_V": 3.44, "ions_part_pm_per_V": 1.53, "clamped_permittivity_along_the_field": 9.79, "vibrations_that_give_most": [{"frequency_cm-1": 122, "part_pm_per_V": 1.11, "kinetic_energy": "69% on S and 31% on Ga"}, {"frequency_cm-1": 308, "part_pm_per_V": -0.66, "kinetic_energy": "75% on S and 25% on Ga"}]}, "r_pm_per_V": {"r33": -5.03, "r23": 3.03, "r21": -2.77, "r62": -2.73, "r11": 2.55, "r42": 2.2, "r13": 1.78, "r51": 1.47, "r31": 0.32, "r53": -0.24}, "electrons_parts_pm_per_V": {"r33": -3.45, "r23": 1.65, "r21": -2.38, "r62": -2.33, "r11": 2.39, "r42": 1.57}, "ions_parts_pm_per_V": {"r33": -1.59, "r23": 1.38, "r21": -0.39, "r62": -0.4, "r11": 0.16, "r42": 0.63}, "refractive_indices_for_light_polarised": {"along b": 2.345, "at θ = 57° from z and φ = 0° from x": 2.346, "at θ = 33° from z and φ = 180° from x": 2.388}}, "ground_state": {"method": "r²SCAN", "program": "dft", "energy_above_hull_meV_per_atom": 0, "magnetic_order": "none"}, "notes_on_the_results": {"notes": ["The electrons' response keeps r²SCAN's own gap, which is about 2.5 eV on its k-mesh, though a mesh can miss the band edges. The cell is clamped, as above its acoustic resonances, so the part that a piezoelectric strain adds is left out.", "The product n³r is largest for about the same light and field as r."]}, "run_times": {"this_property": ["r²SCAN DFPT Raman tensors and χ⁽²⁾ with their ground state (10 atoms, 4×4×4 k-mesh, 6×6×6 k-mesh for the density and further k-points of its own for the field's response): 3.2 min on 16 vCPUs (Intel Xeon).", "r²SCAN DFPT Γ-point phonons, permittivity and Born charges with their ground state (10 atoms, 80 k-points, further k-points of its own for the field's response): 62 s on 16 vCPUs (AMD EPYC).", "Together these used 68 vCPU-minutes."]}}